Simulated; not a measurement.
{"formula": "CaLaNi4Ge4", "space_group": "P4/mmm", "property": "orbital make-up of the electronic states", "method": {"name": "r²SCAN, with Löwdin's projections of the states", "program": "our DFT code", "known_error": "In our tests on 61 crystals, our DFT code and VASP agreed within 0.05 eV on a centre and 1 point on a share nine times in ten, but another choice of orbitals often changes a share by 10 to 60% of itself, and typically moves a centre by 0.1 eV, or by 0.3 for an early metal's d and 0.7 for a metal's p."}, "notes": ["Our DFT code projects the states on free atoms' orbitals, made orthogonal by Löwdin's method, and our own script averages over energy, so counts and shares are approximate.", "A shell's centre is the mean energy of the middle 80% of its filled states, over all its element's atoms, and its marks are the means around their 10% and 90% points. Its count includes its share of the bonds, so a formally empty shell has one too.", "Energies are from the Fermi level, and states are counted down to −12 eV, or −17 for La 5d, Ge 4s and Ge 4p. A shell may have gaps between its marks, so its centre is a mean and needn't be a level. Weight in a distant band can pull a mark far out, and the centre too.", "Densities of states are of both spins, and are converged to about 5%, except beside narrow peaks and in dips. Those at the Fermi level are averaged over about 0.1 eV, so beside a steep edge they take in its tail.", "The rest of the states lies in shells that aren't named, such as most elements' outer s, or in no orbital, as between the atoms. Most metals' empty p shells aren't projected on, so their neighbours' counts and shares take in part of that weight.", "The empty d shell of Ca is projected on for the shares, and not for the counts.", "The d shells of Ca and La are wide enough to take in part of the neighbours' states, so their weight in the filled states and at the Fermi level can be too high.", "The f shell of La is empty in the free atom, so its count is mixed in from other states, and its weight in the filled states and at the Fermi level depends much on the projection."], "structure": {"cell": {"a": 4.123, "c": 9.932}, "sites": [["Ca", "1a", 0, 0, 0], ["La", "1d", 0.5, 0.5, 0.5], ["Ni", "4i", 0, 0.5, 0.2463], ["Ge", "2g", 0, 0, 0.3623], ["Ge", "2h", 0.5, 0.5, 0.1317]], "relaxed_in": "r²SCAN", "starting_structure": "a calculated one, made by putting other elements into a structure from the Materials Project or the Crystallography Open Database and relaxing it with the learned potential PET-OMat"}, "values": {"filled_shells": {"La 5d": {"electrons_per_atom": 2.3, "centre_eV": -2.8, "lower_mark_eV": -8.6, "upper_mark_eV": -0.2}, "La 4f": {"electrons_per_atom": 0.2, "centre_eV": -2.08, "lower_mark_eV": -5.6, "upper_mark_eV": -0.3}, "Ni 3d": {"electrons_per_atom": 8.9, "centre_eV": -2.0, "lower_mark_eV": -3.4, "upper_mark_eV": -0.7}, "Ge 4s": {"electrons_per_atom": 1.5, "centre_eV": -9.05, "lower_mark_eV": -10.5, "upper_mark_eV": -4.8}, "Ge 4p": {"electrons_per_atom": 3.2, "centre_eV": -3.25, "lower_mark_eV": -5.9, "upper_mark_eV": -0.8}}, "states_at_the_fermi_level_per_eV_per_atom": 0.73, "mean_states_per_eV_per_atom_in_ranges_from_the_fermi_level": {"−1.5 to 0 eV": 0.79, "−0.3 to 0 eV": 0.85, "0 to 0.3 eV": 0.59, "0 to 1.5 eV": 0.39}, "shares_at_the_fermi_level_percent": {"Ni 3d": 47, "Ge 4p": 23, "La 5d": 16, "Ca 3d": 5, "Ge 4s": 2, "La 4f": 1, "the rest": 5}, "states_at_the_fermi_level_per_eV_per_atom_of_its_element": {"Ca 3d": 0.4, "La 5d": 1.19, "La 4f": 0.07, "Ni 3d": 0.85, "Ge 4s": 0.04, "Ge 4p": 0.42}}, "ground_state": {"method": "r²SCAN", "program": "our DFT code", "energy_above_hull_meV_per_atom": 6, "magnetic_order": "none"}, "notes_on_the_results": {"notes": ["Within 1.5 eV of the Fermi level the density of states, per eV and atom and averaged over about 0.1 eV, is highest (2.29) at the lower end of that range. Within 1.5 eV of the Fermi level it is lowest (0.22) at the upper end of that range."]}, "run_times": {"this_property": ["Our DFT code, r²SCAN single point with density of states, 2 runs (10 atoms, 324 k-points, 1,792-point k-mesh for the density of states): 15 to 21 s each on 16 vCPUs (AMD EPYC).", "Of these, the runs added for the analysis of the shells (methods run: r²SCAN) used 4.0 vCPU-minutes.", "Of these, the runs added for the analysis of the Fermi level (methods run: r²SCAN) used 5.6 vCPU-minutes.", "A calculation may also rest on runs that weren't added for it."]}}